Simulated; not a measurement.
{"formula": "SnNSe", "space_group": "P2_1/c", "property": "spin–orbit splittings at the band edges", "method": {"name": "r²SCAN with spin–orbit coupling", "program": "dft", "known_error": "In our tests on 11 semiconductors with no atom heavier than tellurium, r²SCAN's split-off energies were typically 5% under the measured ones (in Carrier and Wei, arXiv:cond-mat/0403409), while its gaps are usually too narrow, and its spin splittings have had only one test against measurement (Sakano et al., arXiv:1205.3005)."}, "notes": ["The bands, and so the gap, were made self-consistent with spin–orbit coupling, with no atom moved.", "The crystal has an inversion, which with time reversal keeps every level twofold, so no band's spins are split.", "Coordinates of k are in the reciprocal axes of the conventional cell.", "The remaining notes are on the crystal's structure and ground state.", "The gap in r²SCAN+rVV10 is typically 20 to 30% too narrow, by our tests."], "caution": "The crystal's structure or ground state is in some doubt; see the notes after the results.", "structure": {"cell": {"a": 9.524, "b": 4.226, "c": 8.498, "beta": 76.77}, "sites": [["Sn", "4e", 0.1586, 0.2511, 0.3359], ["N", "4e", 0.5112, 0.0767, 0.9466], ["Se", "4e", 0.1302, 0.7504, 0.5918]], "relaxed_in": "r²SCAN+rVV10", "starting_structure": "a calculated one from the Alexandria database"}, "values": {"r²SCAN_gap_without_the_coupling_eV": 1.25, "r²SCAN_gap_with_the_coupling_eV": 1.19, "valence_top_at": "near k = (0.33, 0, −0.21)", "conduction_bottom_at": "near k = (0.46, 0.4, 0)", "valence_spin_splitting_meV": 0, "valence_spin_splitting_coefficient_α_eV_Å": 0, "conduction_spin_splitting_meV": 0, "conduction_spin_splitting_coefficient_α_eV_Å": 0}, "ground_state": {"method": "r²SCAN+rVV10", "program": "dft", "energy_above_hull_meV_per_atom": 73, "magnetic_order": "none"}, "notes_on_the_results": {"notes": ["Without the coupling, neither edge is a threefold level that lies clear of the other bands, so no split-off energy is given.", "The remaining notes are on the crystal's structure and ground state.", "The crystal's relaxation moved far from the starting structure."]}, "run_times": {"this_property": ["r²SCAN single point, 2 runs (12 atoms): 8 s (30 k-points) and 16 s (120 k-points) on 4 vCPUs (AMD EPYC).", "r²SCAN single point with band energies, 3 runs (12 atoms, 30 k-points): from 6 s to 11 s (both of those: bands at 63 k-points) on 16 vCPUs, summing to 25 s.", "r²SCAN+SOC single point with band energies (12 atoms, 30 k-points, with a search for the band edges over many further k-points): 20 s on 16 vCPUs (AMD EPYC).", "Together these used 14 vCPU-minutes."]}}